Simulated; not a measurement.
{"series": "Core levels after adsorption of compounds of W on Ru(0001), with a quarter layer of O in hcp hollows (2×2)", "what_changes": "the ligands", "about": "These values are gathered from the members' own records, and the series may have further members that aren't given here. A pair of members is compared in the methods that have both. The methods disagree on it if two put it in opposite orders, each by more than any stated margin, and it's otherwise too close to tell if one is within that margin. Signs are counted likewise. A percentage is null where the mean size is within the margin. Agreement between methods doesn't show that they're right.", "quantities": [{"quantity": "W 4f7/2 binding energy from the Fermi level, in eV", "methods_and_checks": ["Plane-wave PAW DFT in VASP 6.6.1, as the difference of total energies with and without a core hole, corrected on a surface for the hole's periodic images. Each functional takes the same structure, which r²SCAN+rVV10 in our DFT code relaxed, mostly from a learned potential's proposal. Each element's binding energies are tied to one measured line, so the functionals' agreement on their size shows little, and it's their changes between members that test them. The runs have a frozen core, and on our test molecules r²SCAN's 2p shifts of Al, Si, P and S were on average 6 to 7% larger than all-electron PySCF's, by up to 0.6 eV, and some metals' were off by as large a share or more. A small shift whose initial- and final-state parts nearly cancel can be off by a larger one. A member with unlike atoms of an element gives the sort that its note names. Unless the quantity names an element, that atom can be of another element from one member to the next, as the one that binds comes first. Outside metals each face has its own zero, its vacuum level, so a change of binding energy between faces includes that of their potentials, and spectra wouldn't show it as it stands. Members can differ in their site and coverage, and their own records have the known errors."], "members": [{"member": "WOCl4", "note": "4f7/2 of W in WOCl4, bonded to O and 4 Cl, and to O of the surface; its sort is unchecked against measurements", "r²SCAN": 33.33, "RPBE": 33.17, "PBEsol": 33.12}, {"member": "WCl5", "note": "4f7/2 of W in WCl5, bonded to 5 Cl, and to O of the surface; its own record has a doubt; its sort is unchecked against measurements", "r²SCAN": 32.23, "RPBE": 32.31, "PBEsol": 32.34}, {"member": "WF6", "note": "4f7/2 of W in WF6, bonded to 6 F, and to O of the surface; its own record has a doubt; its sort is unchecked against measurements", "r²SCAN": 34.88, "RPBE": 34.58, "PBEsol": 34.47}, {"member": "W(CO)6", "note": "4f7/2 of W in W(CO)6, bonded to 6 C, and to 3 Ru of the surface; its sort is unchecked against measurements", "r²SCAN": 31.35, "RPBE": 31.36, "PBEsol": 31.33}], "agreement": {"margin": 0.1, "all methods": {"on_each_member's_sign": {"agree": 4, "disagree": 0}, "on_each_pair's_order": {"agree": 6, "disagree": 0}}, "RPBE against r²SCAN": {"on_each_member's_sign": {"agree": 4, "disagree": 0}, "on_each_pair's_order": {"agree": 6, "disagree": 0}, "mean_difference": -0.0925, "mean_absolute_difference_as_percent_of_the_mean_size": 0.4, "mean_absolute_difference_in_changes_between_members_as_percent_of_their_mean_size": 11.2}, "PBEsol against r²SCAN": {"on_each_member's_sign": {"agree": 4, "disagree": 0}, "on_each_pair's_order": {"agree": 6, "disagree": 0}, "mean_difference": -0.133, "mean_absolute_difference_as_percent_of_the_mean_size": 0.6, "mean_absolute_difference_in_changes_between_members_as_percent_of_their_mean_size": 15.0}}}, {"quantity": "shift of the named atom's line from the free molecule's, in eV", "methods_and_checks": ["Plane-wave PAW DFT in VASP 6.6.1, as the difference of total energies with and without a core hole, corrected on a surface for the hole's periodic images. Each functional takes the same structure, which r²SCAN+rVV10 in our DFT code relaxed, mostly from a learned potential's proposal. Each element's binding energies are tied to one measured line, so the functionals' agreement on their size shows little, and it's their changes between members that test them. The runs have a frozen core, and on our test molecules r²SCAN's 2p shifts of Al, Si, P and S were on average 6 to 7% larger than all-electron PySCF's, by up to 0.6 eV, and some metals' were off by as large a share or more. A small shift whose initial- and final-state parts nearly cancel can be off by a larger one. A member with unlike atoms of an element gives the sort that its note names. Unless the quantity names an element, that atom can be of another element from one member to the next, as the one that binds comes first. Outside metals each face has its own zero, its vacuum level, so a change of binding energy between faces includes that of their potentials, and spectra wouldn't show it as it stands. Members can differ in their site and coverage, and their own records have the known errors."], "members": [{"member": "WOCl4", "note": "4f7/2 of W in WOCl4, bonded to O and 4 Cl, and to O of the surface; counted from free WOCl4's W bonded to O and 4 Cl; its sort is unchecked against measurements", "r²SCAN": -4.35, "RPBE": -4.22, "PBEsol": -3.99}, {"member": "WF6", "note": "4f7/2 of W in WF6, bonded to 6 F, and to O of the surface; counted from free WF6's W bonded to 6 F; its own record has a doubt; its sort is unchecked against measurements", "r²SCAN": -5.78, "RPBE": -5.57, "PBEsol": -5.4}], "agreement": {"margin": 0.1, "all methods": {"on_each_member's_sign": {"agree": 2, "disagree": 0}, "on_each_pair's_order": {"agree": 1, "disagree": 0}}, "RPBE against r²SCAN": {"on_each_member's_sign": {"agree": 2, "disagree": 0}, "on_each_pair's_order": {"agree": 1, "disagree": 0}, "mean_difference": 0.17, "mean_absolute_difference_as_percent_of_the_mean_size": 3.4, "mean_absolute_difference_in_changes_between_members_as_percent_of_their_mean_size": 5.6}, "PBEsol against r²SCAN": {"on_each_member's_sign": {"agree": 2, "disagree": 0}, "on_each_pair's_order": {"agree": 1, "disagree": 0}, "mean_difference": 0.37, "mean_absolute_difference_as_percent_of_the_mean_size": 7.3, "mean_absolute_difference_in_changes_between_members_as_percent_of_their_mean_size": 1.4}}}, {"quantity": "Cl 2p3/2 binding energy from the Fermi level, in eV", "methods_and_checks": ["Plane-wave PAW DFT in VASP 6.6.1, as the difference of total energies with and without a core hole, corrected on a surface for the hole's periodic images. Each functional takes the same structure, which r²SCAN+rVV10 in our DFT code relaxed, mostly from a learned potential's proposal. Each element's binding energies are tied to one measured line, so the functionals' agreement on their size shows little, and it's their changes between members that test them. The runs have a frozen core, and on our test molecules r²SCAN's 2p shifts of Al, Si, P and S were on average 6 to 7% larger than all-electron PySCF's, by up to 0.6 eV, and some metals' were off by as large a share or more. A small shift whose initial- and final-state parts nearly cancel can be off by a larger one. A member with unlike atoms of an element gives the sort that its note names. Unless the quantity names an element, that atom can be of another element from one member to the next, as the one that binds comes first. Outside metals each face has its own zero, its vacuum level, so a change of binding energy between faces includes that of their potentials, and spectra wouldn't show it as it stands. Members can differ in their site and coverage, and their own records have the known errors."], "members": [{"member": "WOCl4", "note": "2p3/2 of Cl in WOCl4, bonded to W, and to 2 Ru of the surface; its sort is unchecked against measurements", "r²SCAN": 198.91, "RPBE": 198.99, "PBEsol": 199.05}, {"member": "WCl5", "note": "2p3/2 of Cl in WCl5, bonded to W, and to 2 Ru of the surface; its sort is unchecked against measurements", "r²SCAN": 198.88, "RPBE": 199.02, "PBEsol": 199.11}], "agreement": {"margin": 0.1, "all methods": {"on_each_member's_sign": {"agree": 2, "disagree": 0}, "on_each_pair's_order": {"agree": 0, "disagree": 0, "too_close_to_tell": 1}}, "RPBE against r²SCAN": {"on_each_member's_sign": {"agree": 2, "disagree": 0}, "on_each_pair's_order": {"agree": 0, "disagree": 0, "too_close_to_tell": 1}, "mean_difference": 0.11, "mean_absolute_difference_as_percent_of_the_mean_size": 0.1, "mean_absolute_difference_in_changes_between_members_as_percent_of_their_mean_size": null}, "PBEsol against r²SCAN": {"on_each_member's_sign": {"agree": 2, "disagree": 0}, "on_each_pair's_order": {"agree": 0, "disagree": 0, "too_close_to_tell": 1}, "mean_difference": 0.185, "mean_absolute_difference_as_percent_of_the_mean_size": 0.1, "mean_absolute_difference_in_changes_between_members_as_percent_of_their_mean_size": null}}}, {"quantity": "O 1s binding energy from the Fermi level, in eV", "methods_and_checks": ["Plane-wave PAW DFT in VASP 6.6.1, as the difference of total energies with and without a core hole, corrected on a surface for the hole's periodic images. Each functional takes the same structure, which r²SCAN+rVV10 in our DFT code relaxed, mostly from a learned potential's proposal. Each element's binding energies are tied to one measured line, so the functionals' agreement on their size shows little, and it's their changes between members that test them. The runs have a frozen core, and on our test molecules r²SCAN's 2p shifts of Al, Si, P and S were on average 6 to 7% larger than all-electron PySCF's, by up to 0.6 eV, and some metals' were off by as large a share or more. A small shift whose initial- and final-state parts nearly cancel can be off by a larger one. A member with unlike atoms of an element gives the sort that its note names. Unless the quantity names an element, that atom can be of another element from one member to the next, as the one that binds comes first. Outside metals each face has its own zero, its vacuum level, so a change of binding energy between faces includes that of their potentials, and spectra wouldn't show it as it stands. Members can differ in their site and coverage, and their own records have the known errors."], "members": [{"member": "WOCl4", "note": "1s of O in WOCl4, bonded to W, and to Ru of the surface; its sort is unchecked against measurements", "r²SCAN": 530.46, "RPBE": 530.47, "PBEsol": 530.64}, {"member": "W(CO)6", "note": "1s of O in W(CO)6, bonded to C, and to Ru of the surface; its sort is unchecked against measurements", "r²SCAN": 531.16, "RPBE": 531.17, "PBEsol": 531.31}], "agreement": {"margin": 0.1, "all methods": {"on_each_member's_sign": {"agree": 2, "disagree": 0}, "on_each_pair's_order": {"agree": 1, "disagree": 0}}, "RPBE against r²SCAN": {"on_each_member's_sign": {"agree": 2, "disagree": 0}, "on_each_pair's_order": {"agree": 1, "disagree": 0}, "mean_difference": 0.01, "mean_absolute_difference_as_percent_of_the_mean_size": 0.0, "mean_absolute_difference_in_changes_between_members_as_percent_of_their_mean_size": 0.0}, "PBEsol against r²SCAN": {"on_each_member's_sign": {"agree": 2, "disagree": 0}, "on_each_pair's_order": {"agree": 1, "disagree": 0}, "mean_difference": 0.165, "mean_absolute_difference_as_percent_of_the_mean_size": 0.0, "mean_absolute_difference_in_changes_between_members_as_percent_of_their_mean_size": 4.3}}}, {"quantity": "shift from the substrate's own line, of a surface atom that the species has changed, in eV", "methods_and_checks": ["Plane-wave PAW DFT in VASP 6.6.1, as the difference of total energies with and without a core hole, corrected on a surface for the hole's periodic images. Each functional takes the same structure, which r²SCAN+rVV10 in our DFT code relaxed, mostly from a learned potential's proposal. Each element's binding energies are tied to one measured line, so the functionals' agreement on their size shows little, and it's their changes between members that test them. The runs have a frozen core, and on our test molecules r²SCAN's 2p shifts of Al, Si, P and S were on average 6 to 7% larger than all-electron PySCF's, by up to 0.6 eV, and some metals' were off by as large a share or more. A small shift whose initial- and final-state parts nearly cancel can be off by a larger one. A member with unlike atoms of an element gives the sort that its note names. Unless the quantity names an element, that atom can be of another element from one member to the next, as the one that binds comes first. Outside metals each face has its own zero, its vacuum level, so a change of binding energy between faces includes that of their potentials, and spectra wouldn't show it as it stands. Members can differ in their site and coverage, and their own records have the known errors."], "members": [{"member": "WOCl4", "note": "3d5/2 of surface Ru bonded to 9 Ru, and to O of the species; its sort is unchecked against measurements", "r²SCAN": -0.34, "RPBE": -0.32, "PBEsol": -0.28}, {"member": "WCl5", "note": "3d5/2 of surface Ru bonded to O and 9 Ru, and to Cl of the species; its sort is unchecked against measurements", "r²SCAN": 0.14, "RPBE": 0.12, "PBEsol": 0.13}, {"member": "WF6", "note": "3d5/2 of surface Ru bonded to 9 Ru, and to F of the species; its own record has a doubt; its sort is unchecked against measurements", "r²SCAN": -0.12, "RPBE": -0.1, "PBEsol": -0.07}, {"member": "W(CO)6", "note": "3d5/2 of surface Ru bonded to 9 Ru, and to O and C of the species; its sort is unchecked against measurements", "r²SCAN": -0.14, "RPBE": -0.12, "PBEsol": -0.12}], "agreement": {"margin": 0.1, "all methods": {"on_each_member's_sign": {"agree": 3, "disagree": 0, "too_close_to_tell": 1}, "on_each_pair's_order": {"agree": 5, "disagree": 0, "too_close_to_tell": 1}}, "RPBE against r²SCAN": {"on_each_member's_sign": {"agree": 3, "disagree": 0, "too_close_to_tell": 1}, "on_each_pair's_order": {"agree": 5, "disagree": 0, "too_close_to_tell": 1}, "mean_difference": 0.01, "mean_absolute_difference_as_percent_of_the_mean_size": 10.8, "mean_absolute_difference_in_changes_between_members_as_percent_of_their_mean_size": 8.2}, "PBEsol against r²SCAN": {"on_each_member's_sign": {"agree": 3, "disagree": 0, "too_close_to_tell": 1}, "on_each_pair's_order": {"agree": 5, "disagree": 0, "too_close_to_tell": 1}, "mean_difference": 0.03, "mean_absolute_difference_as_percent_of_the_mean_size": 18.9, "mean_absolute_difference_in_changes_between_members_as_percent_of_their_mean_size": 16.4}}}]}